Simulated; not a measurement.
{"fragment": "I", "formula": "I", "covered_by": "Al*, 24 in the cell, or 17.2 a nm²", "face": "Al₃Ta(110)", "about": "Part of a network of reactions for the thermal atomic layer deposition of Al3Ta on itself. The slab was cut from the crystal at rev-vdW-DF2's lattice (a = 3.846, c = 8.550 Å), and is 8.1 Å thick, with its lowest 57% of atoms held and Al outermost. In rev-vdW-DF2 it had the lowest surface energy of 23 endings of 9 low-index faces that aren't polar, each in its smallest cell, at chemical potentials midway between those of the film's equilibria with its two neighbouring solids. In rev-vdW-DF2's tests of this slab with Cl, CO and an adatom, a finer k-mesh than the energies' moved an energy of adsorption by up to 0.01 eV (0.7%), a wider cell (where the site was the same) by 0.01 eV (0.6%), and more held layers by 0.04 eV (2.3%), where the percentages are of those energies' mean size.", "method": "Plane-wave PAW DFT in our DFT code. rev-vdW-DF2 made the structures and vibrations, from starts that learned potentials proposed, and r²SCAN+rVV10, optB88-vdW and RPBE are single points on those structures. optB88-vdW is close kin to rev-vdW-DF2, so their agreement shows little. RPBE has no dispersion, so it binds large fragments too weakly, to the slab and to each other. A star marks what is adsorbed. Energies are electronic, with no zero-point energy unless they say so. PET-MAD ran with D3 dispersion. The slab is Al66Ta18, with its lowest 48 atoms held, in a cell of 1.40 nm² by 27.5 Å, with a dipole correction. Its k-mesh is 2×2 shifted for structures and 3×3 for energies, which are extrapolated from a Gaussian smearing of 0.2 eV. Each energy had a search for lower electronic states. rev-vdW-DF2's also tested for a magnet, and the other methods have spin only where it found one. In a bond or a structure the slab's atoms are marked (s) and the layer's (l), and z is from the slab's highest atom under the layer alone. Atoms count as bonded within 1.22 times the sum of their covalent radii plus 0.1 Å, and hollows of different stacking aren't told apart. Wavenumbers are with the slab held still, so by the reduced mass the stretch of a bond to one of its atoms is too low, by up to about half where that atom is much the lighter. The layer is held still too, so the stretch of a heavy atom's bond to one of its light atoms can be several times too low. The layer serves as the surface. Its atoms stay near their places in the lowest arrangement found in which all touch the slab, and none of the slab's moves by over about 1.8 Å. Each energy is taken against that layer alone. Whatever the equation names is added to the whole layer. Whether such a layer would form, or last at a process's temperature, isn't tested here.", "the_layer_alone_in_rev-vdW-DF2": {"copies_by_their_bonds": {"Al to 1 Al": 12, "Al to 5 Al": 6, "Al to 4 Al and 1 Ta": 6}, "contacts_of_bonding_length_between_copies": {"Al–Al": 72}}, "known_errors": ["Against 9 binding energies of H, O and small molecules on Ru, Rh and Ir, derived from measurements, the mean absolute error was 0.33 eV (29% of the mean size) in rev-vdW-DF2, 0.49 (43%) in r²SCAN+rVV10, 0.33 (29%) in optB88-vdW and 0.29 (25%) in RPBE. In rev-vdW-DF2, all of them were too strong. RPBE's error is mostly that of NH₃ and two alkanes, which it binds too weakly or not at all. In rev-vdW-DF2, 7 differences between them of over 0.2 eV (0.61 on average) were 25% off, and 100% had the right sign. So rev-vdW-DF2 missed our pass mark (0.2 eV and 25%, with differences under 50% off and 85% right in sign). Trends between faces are barely tested. No measured case had a halogen, a precursor or a large ligand, or was on Mo or a compound.", "That check is of clean faces. Among spectators only two values were checked, water's binding among O on Ru and CO's barrier to burning among O on Rh (with 0.44 of a layer, against the measured 0.5), and the mean absolute error was 0.18 eV (20% of the mean size) in rev-vdW-DF2, 0.33 (37%) in r²SCAN+rVV10, 0.18 (21%) in optB88-vdW and 0.27 (30%) in RPBE. These are too few for a pass.", "A lower arrangement may exist. A fragment that is no step's reactant has seldom had such a start.", "Of 161 random states and tops on covered faces, a search twice as long from another seed found one lower by over 0.1 eV for 29 (18%), by 1.12 eV at most, and only a higher one for 25. It found one for 1 of the 2 that had none.", "In 14 random cases with no spin in the narrower cells, VASP's r²SCAN+rVV10 gave the saddles' heights over their two ends within 0.008 eV of this program's on average (1.0% of their mean size), and 0.04 eV at worst."], "search": "The learned potential PET-MAD relaxed 32 starts. Another learned potential relaxed the lowest again, with more starts. DFT relaxed 4 of the proposed structures.", "reaction": "I(g) → I*", "its_energy_eV": {"covered": {"rev-vdW-DF2": -2.71, "r²SCAN+rVV10": -2.8, "optB88-vdW": -2.71, "RPBE": -2.23, "range": "0.57 eV, 22% of their mean size (0.09 eV without RPBE)", "signs": "agree"}, "clean": {"rev-vdW-DF2": -2.9, "r²SCAN+rVV10": -2.91, "optB88-vdW": -2.91, "RPBE": -2.5}}, "rise_from_the_clean_face_eV": {"rev-vdW-DF2": 0.18, "r²SCAN+rVV10": 0.11, "optB88-vdW": 0.19, "RPBE": 0.26, "range": "0.15 eV, 81% of their mean size (0.08 eV without RPBE)", "signs": "agree"}, "in_rev-vdW-DF2": {"bonded": "I to 2 Al", "bonded_on_the_clean_face": "I to 2 Al", "bonds_to_the_slab_Å": {"I1–Al(l)": [2.76, 2.76]}, "bader_charge_e": -0.72, "work_function_eV": {"the_layer_alone": 4.35, "with_it": 4.32}, "wavenumbers_cm-1": "30 57 105", "structure_Å": "I1 0.00 0.00 4.96; Al(l) 1.51 -0.56 2.72; Al(l) -1.53 -0.55 2.72"}, "run_times": ["a search for a fragment's layers with the learned potential PET-MAD (114 atoms): 2,377 s on 16 vCPUs (AMD EPYC).", "anneals by molecular dynamics, and relaxations with a learned potential, and not DFT (108 atoms): 143 s on one shared H100.", "relaxations with a learned potential, and not DFT, 2 runs (108 to 109 atoms): 1 to 5 s each on one shared H100.", "rev-vdW-DF2 relaxation of a slab in our DFT code, 6 runs (108 to 109 atoms): 63 to 191 s each on 16 vCPUs (AMD EPYC, Intel Xeon).", "rev-vdW-DF2 single point on a slab in our DFT code, with a search for lower electronic states, 4 runs (108 to 109 atoms): 64 to 701 s each on 16 vCPUs (AMD EPYC, Intel Xeon).", "a search for a fragment's poses with the learned potential PET-MAD (109 atoms): 61 s on 16 vCPUs (Intel Xeon).", "r²SCAN+rVV10 single point on a slab in our DFT code, with a search for lower electronic states, 2 runs (108 to 109 atoms): 146 to 354 s each on 16 vCPUs (AMD EPYC, Intel Xeon).", "optB88-vdW single point on a slab in our DFT code, with a search for lower electronic states, 2 runs (108 to 109 atoms): 74 to 78 s each on 16 vCPUs (AMD EPYC, Intel Xeon).", "RPBE single point on a slab in our DFT code, with a search for lower electronic states, 2 runs (108 to 109 atoms): 93 to 95 s each on 16 vCPUs (Intel Xeon).", "rev-vdW-DF2 force constants of an adsorbate by finite differences in our DFT code (109 atoms): 107 s on 16 vCPUs (AMD EPYC)."]}